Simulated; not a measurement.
{"formula": "Co2CrAl", "space_group": "Fm-3m", "property": "surface energy and work function", "of": {"face": "(1 1 1)", "terminations": ["Cr, with Co at 0.82 Å beneath it as cut", "Co, with Al at 0.82 Å beneath it as cut"]}, "method": {"name": "r²SCAN on a slab", "program": "dft", "known_error": "In our r²SCAN tests on four faces of Fe and Ni, work functions were 0.25 to 1.0 eV too low, and Fe's mean surface energy matched measurement; other magnets' are untested."}, "notes": ["Those differ slightly, which adds to the error of any difference between the runs, and can by itself fail a check.", "The surface stress is rough: in our test on one face of a metal, it went from 0.8 to 1.9 N/m with the mesh and the thickness.", "The moments are sizes, for each element's outermost atoms, however deep those lie. Each is within a sphere whose radius is about 0.4 of its atom's shortest bond, so a change in that bond at the face changes the value by that alone.", "The cut breaks 28.8 Co–Cr (2.45 Å), 21.6 Co–Co (2.83 Å), 21.6 Cr–Al (2.83 Å) and 14.4 Co–Al (2.45 Å) bonds per nm², for the two new faces together.", "The slab's two sides differ, so its energy and stress are their means, and any pair of numbers is in the order of the terminations.", "The slab is bare and stoichiometric. A learned potential (PET-OMat) chose its cut and starting positions, from which r²SCAN relaxed it, with its middle held. A reconstruction may have been missed, and no other thickness was tried.", "The remaining notes are on the crystal's structure and ground state.", "r²SCAN puts the magnetic metals Cr, Fe and Co too low in energy beside many of their compounds, so one that has been made can seem unstable, most of all where that element is among its competing phases.", "r²SCAN can give a metal moments that are too large, or that the real one lacks, and can choose the wrong order."], "caution": "Some of these results are doubtful; see the notes after them.", "structure": {"cell": {"a": 5.665}, "sites": [["Co", "8c", 0.25, 0.25, 0.25], ["Cr", "4a", 0, 0, 0], ["Al", "4b", 0.5, 0.5, 0.5]], "relaxed_in": "r²SCAN", "starting_structure": "a calculated one from the Materials Project", "slab": {"atoms": 16, "thickness_A": 13.1, "surface_cell": {"a": 4.01, "b": 4.01, "gamma": 120.0}}}, "values": {"mean_surface_energy_J_per_m2": 2.84, "work_function_eV": [3.8, 3.71], "mean_tensile_surface_stress_averaged_over_directions_N_per_m": -1.1, "outer_atoms_move_out_from_slab_middle_A": [{"Cr": 0.07}, {"Co": -0.13}], "moment_within_spheres_of_topmost_atoms_μB": [{"Cr": 3.53, "Co": 1.09}, {"Cr": 1.77, "Co": 1.72}], "their_moment_within_spheres_in_the_crystal_μB": [{"Cr": 1.53, "Co": 0.9}, {"Cr": 1.53, "Co": 0.9}]}, "ground_state": {"method": "r²SCAN", "program": "dft", "energy_above_hull_meV_per_atom": 74, "magnetic_order": "ferromagnetic"}, "notes_on_the_results": {"notes": ["The slab was started in the crystal's magnetic order, and no other was tried, but the spins of some Co atoms near a face turned over.", "Another cut of this face gives 2.93 J/m², as the mean of its two sides.", "Another cut of this face gives 3.01 J/m²."]}, "run_times": {"this_property": ["The learned potential PET-OMat, first guess at the structure, which DFT may not use (4 atoms): 8 s on 4 vCPUs (AMD EPYC).", "The learned potential PET-OMat, screening and relaxations of candidate slabs, 3 runs (at most 96 atoms): from 18 s (1 face) to 72 s (7 faces) on 16 vCPUs (AMD EPYC), summing to 1.8 min.", "r²SCAN relaxation in a fixed cell (24 atoms, 63 k-points, spin-polarised, cell with vacuum, 6 steps): 59 s on 16 vCPUs (AMD EPYC).", "r²SCAN single point, 6 runs (spin-polarised): from 32 s (16 atoms, 196 k-points, cell with vacuum) to 3.1 min (32 atoms, 112 k-points, cell with vacuum) on 16 vCPUs (AMD EPYC), summing to 7.9 min.", "r²SCAN single point, 3 runs (4 atoms, spin-polarised): from 77 s (3,920 k-points) to 2.4 min (4,620 k-points) on 4 vCPUs (AMD EPYC), summing to 5.2 min.", "r²SCAN relaxation in a fixed cell, with its SCF unconverged, 3 runs (spin-polarised, cell with vacuum): from 3.6 min (16 atoms, 81 k-points, 2 steps) to 23 min (32 atoms, 54 k-points) on 16 vCPUs, summing to 34 min.", "r²SCAN relaxation in a fixed cell, 2 runs (16 atoms, 81 k-points, spin-polarised, cell with vacuum): 2.7 min (5 steps) and 12 min (6 steps) on 16 vCPUs (AMD EPYC).", "r²SCAN relaxation in a fixed cell, 2 runs (32 atoms, 54 k-points, spin-polarised, cell with vacuum): 35 min (5 steps) and 87 min (9 steps) on 32 vCPUs (AMD EPYC).", "Together these used 81 vCPU-hours.", "These runs were for 5 cuts of its faces together."]}}